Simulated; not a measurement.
{"series": "Sharp joins with ZrAl(001)", "what_changes": "the other conductor, and with it the match of the lattices", "about": "These values are gathered from the members' own records, and the series may have further members that aren't given here. A pair of members is compared in the methods that have both. The methods disagree on it if two put it in opposite orders, each by more than any stated margin, and it's otherwise too close to tell if one is within that margin. Signs are counted likewise. A percentage is null where the mean size is within the margin. Agreement between methods doesn't show that they're right.", "quantities": [{"quantity": "the specific resistance at 300 K, in fΩ m²", "methods_and_checks": ["Landauer transmission at zero bias between perfect leads, by plane-wave DFT, with every method on one structure. The value is 1/G − (1/G₁ + 1/G₂)/2, where G₁ and G₂ are the ballistic conductances of the two leads alone. This method missed its lab check. On sharp joins of 27 pairs of elemental metals, the main method differed from the resistances measured in cold, mostly sputtered multilayers by a factor of 1.8 on average, with 16 too high, and several off by over threefold. A magnet counted by a quarter of the sum of its two spins' resistances. Without the 4 pairs that mix most in those samples the mean factor was 1.6. Where two pairs' measurements differ by over 75%, it ordered them rightly 83% of the time. Through a layer of h-BN it was many orders of magnitude under the one measurement, whose transferred sheet may not have been in clean contact. We found no usable measurement for a conducting liner, a residue or a compound's join."], "members": [{"member": "Cu(111)", "note": "20:6 cells of Cu:ZrAl, with their closest rows 2° apart and strains of up to 1.1%.", "r²SCAN": 2.26, "PBEsol": 2.27, "LAK": 2.29}, {"member": "Mo(110)", "note": "14:5 cells of Mo:ZrAl, with their closest rows 7° apart and strains of up to 2.1%. Other forms, in r²SCAN: 2.17 (0.00 J/m² higher).", "r²SCAN": 2.28, "PBEsol": 2.22, "LAK": 2.37}, {"member": "Ru(0001)", "note": "8:3 cells of Ru:ZrAl, with their closest rows 9° apart and strains of up to 2.8%. Other forms, in r²SCAN: 2.9 (0.03 J/m² higher). ", "r²SCAN": 2.6, "PBEsol": 2.54, "LAK": 2.63}], "agreement": {"margin": 0.02, "all methods": {"on_each_member's_sign": {"agree": 3, "disagree": 0}, "on_each_pair's_order": {"agree": 2, "disagree": 1}}, "PBEsol against r²SCAN": {"on_each_member's_sign": {"agree": 3, "disagree": 0}, "on_each_pair's_order": {"agree": 2, "disagree": 0, "too_close_to_tell": 1}, "mean_difference": -0.0367, "mean_absolute_difference_as_percent_of_the_mean_size": 1.8, "mean_absolute_difference_in_changes_between_members_as_percent_of_their_mean_size": 20.6}, "LAK against r²SCAN": {"on_each_member's_sign": {"agree": 3, "disagree": 0}, "on_each_pair's_order": {"agree": 2, "disagree": 0, "too_close_to_tell": 1}, "mean_difference": 0.05, "mean_absolute_difference_as_percent_of_the_mean_size": 2.1, "mean_absolute_difference_in_changes_between_members_as_percent_of_their_mean_size": 17.6}}}, {"quantity": "the work of adhesion (the least, where several interfaces were parted), in J/m²", "methods_and_checks": ["Plane-wave DFT, at 0 K, with the other methods as single points. Works of adhesion missed our lab check, on 12 similar pairs, nearly all with Cu. Clean cells at 0 K differed from the measurements, most of which were made hot, by 99% of their size on average (10 too high)."], "members": [{"member": "Cu(111)", "note": "20:6 cells of Cu:ZrAl, with their closest rows 2° apart and strains of up to 1.1%.", "r²SCAN": 2.83, "PBEsol": 2.99, "RPBE": 2.25}, {"member": "Mo(110)", "note": "14:5 cells of Mo:ZrAl, with their closest rows 7° apart and strains of up to 2.1%.", "r²SCAN": 3.79, "PBEsol": 3.98, "RPBE": 3.29}, {"member": "Ru(0001)", "note": "8:3 cells of Ru:ZrAl, with their closest rows 9° apart and strains of up to 2.8%. ", "r²SCAN": 4.33, "PBEsol": 4.52, "RPBE": 3.7}], "agreement": {"margin": 0.05, "all methods": {"on_each_member's_sign": {"agree": 3, "disagree": 0}, "on_each_pair's_order": {"agree": 3, "disagree": 0}}, "PBEsol against r²SCAN": {"on_each_member's_sign": {"agree": 3, "disagree": 0}, "on_each_pair's_order": {"agree": 3, "disagree": 0}, "mean_difference": 0.18, "mean_absolute_difference_as_percent_of_the_mean_size": 4.9, "mean_absolute_difference_in_changes_between_members_as_percent_of_their_mean_size": 2.0}, "RPBE against r²SCAN": {"on_each_member's_sign": {"agree": 3, "disagree": 0}, "on_each_pair's_order": {"agree": 3, "disagree": 0}, "mean_difference": -0.57, "mean_absolute_difference_as_percent_of_the_mean_size": 15.6, "mean_absolute_difference_in_changes_between_members_as_percent_of_their_mean_size": 8.7}}}]}